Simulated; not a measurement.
{"formula": "Sr2VMoO6", "space_group": "I4/mmm", "property": "Bader charges", "method": {"name": "r²SCAN+U (U = 1 eV on V and 2.7 eV on Mo), with Bader's analysis of the density", "program": "our DFT code", "known_error": "In our tests on over 100 crystals, our DFT code's and VASP's mean charges of an element differed by 0.01 e in the median, and by about 0.3 e at most, in perchlorates, where our DFT code's match a calculation with all the electrons."}, "notes": ["Sites are numbered by element in the order of the structure's list, and are given only where an element's atoms differ by 0.05 e or more.", "A Bader charge is not an oxidation state: in a salt it's usually smaller, and in an alloy it also counts how the atoms share the space.", "Our own script averages the atoms' charges, and gives any maximum of the density on a bond between two like atoms of a non-metal or metalloid to those atoms.", "The remaining notes are on the crystal's structure and ground state.", "In r²SCAN+U, our DFT code puts Mo₂O₃, of which our lists have no measured sample, 0.2 eV per Mo below a mixture of Mo and MoO₂, with the metal at its fitted energy. VASP, whose U acts on other orbitals, puts it 0.1 eV above. So the energy of a reaction in which trivalent Mo changes its valence is unsure by a few tenths of an eV per Mo, which can bear on the energy above the hull.", "The gap in r²SCAN+U may be too narrow, but a U on Mo or W can also open a gap in a crystal that is really a metal.", "r²SCAN+U can choose the wrong magnetic order, or give one to a crystal that really has none."], "caution": "The crystal's structure or ground state is in some doubt; see the notes after the results.", "structure": {"cell": {"a": 7.856, "c": 7.924}, "sites": [["Sr", "8f", 0.25, 0.25, 0.25], ["V", "4c", 0, 0.5, 0], ["Mo", "2a", 0, 0, 0], ["Mo", "2b", 0, 0, 0.5], ["O", "4d", 0, 0.5, 0.25], ["O", "4e", 0, 0, 0.2436], ["O", "8i", 0.2443, 0, 0], ["O", "8j", 0.2479, 0.5, 0]], "relaxed_in": "r²SCAN+U (U = 1 eV on V and 2.7 eV on Mo)", "starting_structure": "a calculated one from the Materials Project"}, "values": {"mean_charges_e": {"Sr": 1.64, "V": 2.03, "Mo": 2.54, "O": -1.31}, "charges_of_unlike_sites_e": {"Mo1": 2.73, "Mo2": 2.35, "O1": -1.36, "O2": -1.29, "O3": -1.28, "O4": -1.32}, "mean_basin_volumes_Å3": {"Sr": 15.8, "V": 7.3, "Mo": 9.1, "O": 12.4}}, "ground_state": {"method": "r²SCAN+U", "program": "our DFT code", "energy_above_hull_meV_per_atom": 23, "magnetic_order": "antiferromagnetic"}, "notes_on_the_results": {"notes": ["The remaining notes are on the crystal's structure and ground state.", "Another structure of this formula, one built by analogy with a form of Sr₂MnMoO₆, in space group I4/m, lies 15 meV per atom below the crystal.", "The lowest calculated mixture of competing phases rests on the fitted energy of Mo, with which that metal's compounds are usually off by 0.1 eV for each of its atoms, and seldom by over 0.3. Alloys and other metal-rich compounds of Mo are left out in r²SCAN+U, and one of them might lower the mixture."]}, "run_times": {"this_property": ["Our DFT code, r²SCAN+U single point with Bader charges (40 atoms, 5×5×5 k-mesh, spin-polarised): 44 s on 16 vCPUs (AMD EPYC)."]}}